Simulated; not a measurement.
{"formula": "SrPdSn3", "space_group": "I4mm", "property": "surface energy and work function", "of": {"face": "(1 0 1)", "terminations": ["half a plane of Sr, with Sn at 1.11 Å and Pd at 1.57 Å beneath it as cut", "half a plane of Sr, with Sn at 1.11 Å and Sn at 1.84 Å beneath it as cut"]}, "method": {"name": "r²SCAN on a slab", "program": "dft", "known_error": "In our r²SCAN tests, work functions were 0.2 eV too low on average and up to 0.7 (37 faces of 16 crystals), and five elements' mean surface energies within 21% of measurement; compounds' are untested."}, "notes": ["The surface stress is rough: in our test on one face of a metal, it went from 0.8 to 1.9 N/m with the mesh and the thickness.", "The cut leaves half of one plane on each side, and a face that ends in a whole plane can have very different values.", "The cut breaks 20.2 Sr–Sn (3.55 to 3.72 Å), 10.1 Sn–Sn (3.05 to 3.42 Å), 6.7 Sr–Pd (3.79 Å) and 3.4 Pd–Sn (2.68 Å) bonds per nm², for the two new faces together.", "The slab's two sides differ, so its energy and stress are their means, and any pair of numbers is in the order of the terminations.", "The slab is bare and stoichiometric. A learned potential (PET-OMat) chose its cut and starting positions, from which r²SCAN relaxed it, with its middle held. A reconstruction may have been missed, and no other thickness was tried.", "The values leave out spin–orbit coupling."], "structure": {"cell": {"a": 4.831, "c": 11.286}, "sites": [["Sr", "2a", 0, 0, 0], ["Pd", "2a", 0, 0, 0.3535], ["Sn", "2a", 0, 0, 0.585], ["Sn", "4b", 0, 0.5, 0.2498]], "relaxed_in": "r²SCAN", "starting_structure": "a measured one from the Crystallography Open Database", "slab": {"atoms": 40, "thickness_A": 17.8, "surface_cell": {"a": 6.6, "b": 9.5, "gamma": 108.8}}}, "values": {"mean_surface_energy_J_per_m2": 0.67, "work_function_eV": [3.05, 3.05], "mean_tensile_surface_stress_averaged_over_directions_N_per_m": 1.0, "outer_atoms_move_out_from_slab_middle_A": [{"Sr": -0.43}, {"Sr": -0.52}]}, "ground_state": {"method": "r²SCAN", "program": "dft", "energy_above_hull_meV_per_atom": 0, "magnetic_order": "none"}, "notes_on_the_results": {"notes": ["Another cut of this face gives 0.72 J/m², as the mean of its two sides."]}, "run_times": {"this_property": ["The learned potential PET-OMat, first guess at the structure, which DFT may not use (5 atoms): 8 s on 4 vCPUs (AMD EPYC).", "The learned potential PET-OMat, screening and relaxations of candidate slabs, 3 runs (at most 112 atoms): from 29 s (1 face) to 99 s (12 faces) on 16 vCPUs, summing to 2.7 min.", "r²SCAN relaxation in a fixed cell, 5 runs (cell with vacuum): from 30 s (15 atoms, 64 k-points, 6 steps) to 2.2 min (40 atoms, 24 k-points, 5 steps) on 16 vCPUs (AMD EPYC), summing to 6.8 min.", "r²SCAN single point, 7 runs: from 20 s (15 atoms, 144 k-points, cell with vacuum) to 3.2 min (40 atoms, 54 k-points, cell with vacuum) on 16 vCPUs (AMD EPYC), summing to 11 min.", "r²SCAN single point, 3 runs (5 atoms): from 40 s (12×12×12 k-mesh) to 2.9 min (1,656 k-points) on 4 vCPUs (AMD EPYC), summing to 5.7 min.", "Together these used 5.8 vCPU-hours.", "These runs were for 5 cuts of its faces together."]}}